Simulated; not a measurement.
{"formula": "K2Dy2NpSe6", "space_group": "C2/m", "property": "band gap", "method": {"name": "HSE06, without phonons or spin–orbit coupling", "program": "Our DFT code (and our DFT code for the ground state's spin–orbit coupling)", "known_error": "We have no test on such magnets, and in our tests on four magnetic dioxides of actinides HSE06 missed the measured gap by 0.3 eV on average."}, "notes": ["Whether the gap is direct is judged in the zone of the magnetic cell, which is twice as large as the crystal's primitive cell and folds its bands.", "Real 4f levels can lie within the gap, and absorb light below it.", "Spin–orbit coupling, which is left out, splits a partly filled f shell, and may change this gap markedly.", "The remaining notes are on the crystal's structure and ground state.", "Dy is calculated as trivalent, with its 4f electrons held in the core, so their moment and levels are left out. Its PAW file is pslibrary's, regenerated with an added f projector that was set by agreement with VASP.", "A partly filled 5f shell has several states in r²SCAN, and a calculation can end in one that is up to 0.1 eV per atom above the lowest, with another gap and another ranking of the magnetic orders.", "The ground state's moments on neptunium are the spins alone, without the orbital moments that spin–orbit coupling brings. The real moments on neptunium, and their order, may be quite different, or they may vanish.", "r²SCAN puts the filled 5f levels of neptunium too high and the empty ones too low, so the real gap may be much wider than r²SCAN's.", "r²SCAN+rVV10 can choose the wrong magnetic order, or give one to a crystal that really has none."], "values": {"band_gap_eV": 2.43, "gap_type": "indirect", "least_direct_gap_eV": 2.56, "band_gap_with_spin_orbit_eV": null}, "structure": {"cell": {"a": 7.157, "b": 12.386, "c": 8.037, "beta": 107.44}, "sites": [["K", "4g", 0, 0.1683, 0], ["Dy", "4h", 0, 0.3334, 0.5], ["Np", "2c", 0, 0, 0.5], ["Se", "4i", 0.2613, 0, 0.2962], ["Se", "8j", 0.2338, 0.1651, 0.7041]], "relaxed_in": "r²SCAN+rVV10", "starting_structure": "a calculated one from the Alexandria database"}, "ground_state": {"method": "r²SCAN+rVV10", "program": "Our DFT code, and our DFT code for spin–orbit coupling", "energy_above_hull_meV_per_atom": 22, "band_gap_eV": 1.46, "band_gap_with_spin_orbit_eV": 1.28, "magnetic_order_without_4f_moments": "antiferromagnetic"}, "notes_on_the_results": {"notes": ["HSE06 with spin–orbit coupling isn't set up here for magnets. The change that the coupling makes in r²SCAN+rVV10 would leave a gap of 2.25 eV, but what it does to this partly filled shell there needn't hold in HSE06.", "The remaining notes are on the crystal's structure and ground state.", "The spins lie 7.2 Å or more apart and hardly couple, so they would be paramagnetic at all but the lowest temperatures.", "The earlier builds can't add it with PAW files that hold 4f electrons in the core. The runs started from the ground state's moments, but not from its filling of the f orbitals, and may have ended in another. The two runs' gaps are 1.36 eV with the coupling and 1.54 eV without it, and the gap that is given adds that change to the ground state's own. The run with the coupling was started afresh, and also from the state without it. The starts ended within 0.1 meV per atom of each other, and the first is given."]}, "run_times": {"this_property": ["Our DFT code, HSE06 single point with band energies, 2 runs (22 atoms, 12 k-points, bands at 6 k-points, spin-polarised): 10 to 17 min each on 32 vCPUs (Intel Xeon).", "Our DFT code, PBEsol+U single point, 2 runs (22 atoms, 4 k-points, spin-polarised): 44 s to 2.2 min each on 4 vCPUs (Intel Xeon).", "Our DFT code, PBEsol+U search for the lowest filling of the orbitals (22 atoms, 4 k-points, spin-polarised, light settings): 3.8 min on 4 vCPUs (Intel Xeon).", "Together these used 15 vCPU-hours."]}}